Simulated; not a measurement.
{"material": "amorphous Ta₇₂Si₂₈ oxide", "family": "amorphous high-κ oxides", "design": {"base": "Ta", "second": "Si", "second_percent": 28, "third": null, "third_percent": 0, "fourth": null, "fourth_percent": 0, "nitrogen": 0}, "nominal_atomic_percent": {"O": 70.24, "Si": 8.33, "Ta": 21.43}, "method": "One cell of this glass, which learned potentials quenched from the melt and DFT then relaxed. One cell's values scatter about the glass's. Springs kept the hot anions from pairing. So fast a quench leaves more disorder than a real glass has, and the composition may really crystallise or unmix. VASP then calculated the cells in r²SCAN+rVV10 at one k-point, without spin. A cell counts as relaxed if no force is over 0.15 eV/Å. A learned potential proposes how the ions follow a strain or a field, and directions in which it slides are pinned. That can leave one cell's modulus a fifth too high. The moduli are Voigt's averages, an upper bound. Neighbours are counted within 1.32 times the cation's usual distance to its three nearest anions, and their means are over the cations. The mean bond length averages each kind of bond's median. The formation energy is from the elements' crystals and molecules, whose runs had their own cutoff and k-meshes, with no correction. The electrons' responses are plain r²SCAN's. The spectrum is of independent electrons on a finer mesh, with the empty bands raised by HSE06's shift. Tauc's line is fitted where α is 30,000 to 200,000 per cm, and no gap is given where it ends well below the cells' lowest transitions. The index is at 633 nm, from ε∞ in a finite field, with that spectrum's dispersion.", "check_against_measurements": {"summary": "Against measurements on dense films and bulk glasses of oxides and oxynitrides, this method's mean error, and its root-mean-square error in a change, were: density 1% low and 5% (45 cases); Young's modulus 18% low and 21% (29 cases); index 1% high and 3% (34 cases); dielectric constant κ 3% low and 37% (76 cases); Tauc gap 13% low and 23% (31 cases, and 1 with no value). Over amorphous materials of all sorts, they were 1% high and 2% for 50 bond lengths, and 1% high and 13% for 53 coordination numbers. No formation energy or thermal conductivity was compared.", "properties": {"density": {"bar": "met", "least_change_taken_as_resolved": "12%"}, "Young's modulus": {"bar": "missed, with an error in a change of 21% (23% among films), against a bar of 11% and 64% for predicting no change", "least_change_taken_as_resolved": "26%"}, "refractive index": {"bar": "missed, with an error in a change of 4.1% among films, against a bar of 3.5% and 19% for predicting no change", "least_change_taken_as_resolved": "7%"}, "dielectric constant κ": {"bar": "missed, with an error in a change of 37% (45% among films), against a bar of 15% and 90% for predicting no change", "least_change_taken_as_resolved": "57%"}, "Tauc gap": {"bar": "missed, with an error in a change of 23%, against a bar of 9% and 39% for predicting no change", "least_change_taken_as_resolved": "26%"}, "mean bond length": {"bar": "missed, with an error in a change of 2.7% among films, against a bar of 2% and 22% for predicting no change", "least_change_taken_as_resolved": "4%"}, "mean coordination number": {"bar": "missed, with an error in a change of 13% (15% among films), against a bar of 10% and 69% for predicting no change", "least_change_taken_as_resolved": "17%"}}}, "atoms_in_the_cell": {"O": 73, "Si": 9, "Ta": 22}, "density_g_per_cm3": 6.05, "youngs_modulus_gpa": 95.948, "mean_coordination": 5.226, "mean_bond_length_angstrom": 1.874, "formation_energy_ev_per_atom": -3.0, "static_dielectric_constant": 11.93, "refractive_index": 1.922, "tauc_gap_ev": 4.966, "bulk_modulus_gpa": 64.871, "shear_modulus_gpa": 38.272, "electronic_dielectric_constant": 3.564, "hse06_gap_between_levels_at_gamma_ev": 4.981, "failures": [], "structure_from_the_learned_potential": {"cubic_cell_side_angstrom": 11.45, "positions_angstrom": {"O": [[1.12, 4.204, 1.815], [4.635, 8.9, 8.693], [6.202, 10.574, 7.336], [4.299, 3.329, 8.841], [3.715, 8.542, 1.237], [7.848, 8.655, 6.109], [0.767, 10.992, 10.327], [5.283, 4.599, 2.373], [1.543, 5.817, 4.913], [8.331, 10.33, 3.964], [10.439, 8.037, 10.814], [2.143, 7.862, 3.429], [4.114, 6.155, 5.894], [7.196, 7.717, 1.477], [5.171, 0.494, 1.409], [2.86, 4.028, 3.621], [0.385, 6.576, 8.511], [6.716, 7.227, 8.563], [0.527, 1.443, 0.991], [2.344, 1.449, 10.416], [9.749, 7.922, 8.155], [5.683, 10.301, 4.917], [1.958, 1.213, 3.272], [6.006, 10.14, 11.189], [7.917, 4.501, 2.714], [3.452, 9.167, 6.142], [0.405, 9.937, 7.955], [6.976, 1.089, 5.231], [10.487, 8.635, 5.658], [2.468, 11.231, 1.003], [6.847, 2.191, 7.416], [7.325, 1.181, 9.899], [2.491, 4.728, 7.426], [10.102, 6.915, 1.623], [0.553, 3.643, 5.611], [1.935, 4.032, 10.823], [6.319, 4.649, 8.041], [3.645, 10.476, 3.388], [4.661, 4.295, 0.05], [0.581, 1.15, 8.192], [10.625, 6.192, 6.274], [8.724, 5.61, 9.096], [7.763, 5.476, 0.51], [10.527, 4.881, 3.569], [4.202, 0.634, 6.56], [4.294, 6.299, 8.653], [1.617, 7.554, 6.595], [8.925, 1.46, 2.886], [8.493, 6.912, 3.958], [9.636, 2.214, 7.929], [3.35, 2.526, 1.223], [7.971, 5.984, 6.613], [4.848, 3.502, 6.051], [11.061, 11.393, 3.007], [2.871, 6.165, 1.559], [8.994, 2.998, 5.125], [11.288, 2.524, 3.402], [6.926, 3.825, 10.385], [6.95, 2.344, 1.071], [5.889, 9.539, 2.473], [8.11, 11.289, 1.004], [10.09, 9.493, 1.584], [1.006, 8.117, 1.109], [11.051, 2.537, 10.222], [10.008, 3.472, 1.29], [8.909, 0.02, 6.439], [4.558, 8.025, 4.155], [5.39, 7.419, 10.802], [0.06, 3.91, 8.093], [10.903, 5.323, 10.85], [4.527, 1.674, 3.809], [5.073, 1.686, 10.509], [2.738, 10.912, 8.41]], "Si": [[1.158, 11.17, 8.731], [0.494, 1.23, 2.676], [4.921, 9.534, 3.739], [7.425, 5.84, 8.132], [10.841, 8.231, 0.946], [1.491, 0.509, 11.419], [11.102, 2.429, 8.611], [2.425, 7.709, 1.823], [5.242, 7.484, 9.198]], "Ta": [[9.041, 7.226, 5.684], [3.58, 0.624, 2.386], [9.369, 3.278, 3.159], [6.606, 0.588, 0.139], [9.232, 11.0, 2.528], [3.45, 2.974, 10.6], [4.237, 10.252, 7.401], [3.452, 4.38, 1.907], [8.373, 6.415, 2.064], [0.739, 5.132, 6.79], [0.884, 4.326, 3.842], [5.2, 1.758, 5.5], [7.367, 10.427, 5.819], [6.495, 4.117, 0.885], [6.23, 2.644, 9.213], [4.335, 4.905, 7.335], [8.482, 1.844, 6.492], [2.957, 7.455, 5.137], [5.592, 8.687, 0.789], [11.41, 8.276, 7.226], [10.272, 6.621, 9.572], [0.06, 3.752, 0.198]]}}, "structure_relaxed_by_dft": {"cubic_cell_side_angstrom": 11.403, "positions_angstrom": {"O": [[1.104, 4.125, 1.803], [4.663, 8.832, 8.429], [6.215, 10.67, 7.374], [4.298, 3.3, 8.788], [3.689, 8.571, 1.293], [7.866, 8.624, 6.201], [0.844, 10.911, 10.243], [5.248, 4.656, 2.347], [1.518, 5.795, 4.823], [8.21, 10.243, 3.991], [10.336, 8.008, 10.773], [2.028, 7.93, 3.412], [4.098, 6.175, 5.897], [7.188, 7.766, 1.464], [5.156, 0.486, 1.394], [2.861, 4.01, 3.597], [0.374, 6.517, 8.53], [6.724, 7.164, 8.613], [0.515, 1.399, 0.984], [2.364, 1.429, 10.381], [9.712, 7.858, 8.106], [5.515, 10.017, 5.172], [1.949, 1.251, 3.275], [6.004, 10.145, 11.135], [7.864, 4.511, 2.667], [3.199, 9.111, 6.035], [0.487, 9.879, 7.888], [6.956, 1.009, 5.176], [10.503, 8.551, 5.62], [2.47, 11.171, 1.035], [6.797, 2.184, 7.321], [7.351, 1.208, 9.845], [2.502, 4.625, 7.371], [10.086, 6.865, 1.64], [0.568, 3.617, 5.604], [1.931, 4.017, 10.796], [6.303, 4.598, 8.024], [3.661, 10.501, 3.459], [4.642, 4.305, 0.033], [0.633, 1.144, 8.121], [10.552, 6.11, 6.26], [8.714, 5.493, 9.031], [7.708, 5.535, 0.481], [10.463, 4.844, 3.55], [4.157, 0.677, 6.41], [4.284, 6.256, 8.653], [1.578, 7.29, 6.64], [8.863, 1.425, 2.919], [8.408, 6.921, 3.95], [9.615, 2.217, 7.866], [3.362, 2.518, 1.213], [7.899, 5.959, 6.579], [4.882, 3.563, 5.978], [11.005, 11.31, 3.026], [2.803, 6.186, 1.598], [8.903, 3.025, 5.088], [11.197, 2.485, 3.391], [6.917, 3.818, 10.357], [6.935, 2.352, 1.09], [5.876, 9.544, 2.555], [8.094, 11.245, 1.015], [10.008, 9.429, 1.612], [0.989, 8.139, 1.045], [11.008, 2.463, 10.167], [9.925, 3.412, 1.261], [8.904, 0.003, 6.438], [4.468, 7.919, 4.063], [5.274, 7.524, 10.752], [0.089, 3.905, 8.094], [10.853, 5.276, 10.835], [4.582, 1.749, 3.742], [5.084, 1.693, 10.46], [2.822, 10.881, 8.28]], "Si": [[1.246, 11.121, 8.646], [0.482, 1.194, 2.677], [4.861, 9.456, 3.786], [7.407, 5.788, 8.114], [10.774, 8.196, 0.938], [1.51, 0.474, 11.373], [11.086, 2.409, 8.552], [2.377, 7.748, 1.824], [5.217, 7.483, 9.14]], "Ta": [[9.008, 7.187, 5.676], [3.591, 0.661, 2.392], [9.31, 3.265, 3.132], [6.613, 0.618, 0.131], [9.16, 10.928, 2.569], [3.455, 2.966, 10.547], [4.258, 10.21, 7.159], [3.417, 4.398, 1.876], [8.331, 6.429, 2.071], [0.763, 5.138, 6.783], [0.876, 4.259, 3.832], [5.227, 1.815, 5.449], [7.357, 10.38, 5.864], [6.483, 4.14, 0.886], [6.232, 2.653, 9.157], [4.331, 4.907, 7.294], [8.452, 1.836, 6.445], [2.874, 7.413, 5.08], [5.571, 8.722, 0.826], [11.385, 8.212, 7.222], [10.204, 6.559, 9.561], [0.045, 3.683, 0.191]]}}, "run_times": ["melt and quench on the learned potential PET-MAD-S 1.6 (with VASP's single points, to correct its pressure), 6 runs (101 to 104 atoms): 5,160 to 9,896 s each on 4 vCPUs (AMD EPYC).", "r²SCAN+rVV10 relaxation in VASP, 6 runs (101 to 104 atoms): 388 to 2,148 s each on 16 vCPUs (AMD EPYC, Intel Xeon).", "r²SCAN response to a field in VASP, 4 runs (101 to 104 atoms): 1,765 to 2,990 s each on 16 vCPUs (AMD EPYC).", "r²SCAN+rVV10 force constants in VASP, 4 runs (101 to 104 atoms): 530 to 1,048 s each on 16 vCPUs (AMD EPYC, Intel Xeon).", "r²SCAN+rVV10 elastic constants in VASP, 6 runs (101 to 104 atoms): 1,096 to 1,418 s each on 16 vCPUs (AMD EPYC, Intel Xeon).", "HSE06 levels in VASP, 4 runs (101 to 104 atoms): 207 to 288 s each on 16 vCPUs (AMD EPYC, Intel Xeon).", "r²SCAN optical spectrum in VASP, 4 runs (101 to 104 atoms): 538 to 1,349 s each on 16 vCPUs (AMD EPYC)."]}